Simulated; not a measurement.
{"formula": "RbKCaCl4", "space_group": "I4mm", "property": "spin–orbit splittings at the band edges", "method": {"name": "r²SCAN with spin–orbit coupling", "program": "dft", "known_error": "In our tests on 11 semiconductors with no atom heavier than tellurium, r²SCAN's split-off energies were typically 5% under the measured ones (in Carrier and Wei, arXiv:cond-mat/0403409), while its gaps are usually too narrow, and its spin splittings have had only one test against measurement (Sakano et al., arXiv:1205.3005)."}, "notes": ["The bands, and so the gap, were made self-consistent with spin–orbit coupling, with no atom moved.", "Coordinates of k are in the reciprocal axes of the conventional cell.", "The remaining notes are on the crystal's structure and ground state.", "The gap of a halide in r²SCAN+rVV10 is typically 25 to 35% too narrow, by our tests."], "structure": {"cell": {"a": 5.27, "c": 16.097}, "sites": [["Rb", "2a", 0, 0, 0], ["K", "2a", 0, 0, 0.2809], ["Ca", "2a", 0, 0, 0.6395], ["Cl", "2a", 0, 0, 0.4716], ["Cl", "2a", 0, 0, 0.806], ["Cl", "4b", 0, 0.5, 0.1427]], "relaxed_in": "r²SCAN+rVV10", "starting_structure": "a calculated one from the Alexandria database"}, "values": {"r²SCAN_gap_without_the_coupling_eV": 5.6, "r²SCAN_gap_with_the_coupling_eV": 5.6, "valence_top_at": "zone-boundary point k = (0.5, 0.5, 0)", "conduction_bottom_at": "Γ", "valence_spin_splitting_meV": 0, "valence_spin_splitting_coefficient_α_eV_Å": "under 0.05", "conduction_spin_splitting_meV": 0, "conduction_spin_splitting_coefficient_α_eV_Å": "under 0.05"}, "ground_state": {"method": "r²SCAN+rVV10", "program": "dft", "energy_above_hull_meV_per_atom": 48, "magnetic_order": "none"}, "notes_on_the_results": {"notes": ["Without the coupling, neither edge is a threefold level that lies clear of the other bands, so no split-off energy is given.", "Spins at the valence edge: the band's two branches lie within 1 meV of each other. Near the zone-boundary point k = (0.5, 0.5, 0) they have no splitting that is linear in k, or one with a coefficient under 0.05 eV Å. The fit gives about 0.010, which is too small to be resolved here.", "Spins at the conduction edge: the band's two branches lie within 1 meV of each other. Near Γ they have no splitting that is linear in k, or one with a coefficient under 0.05 eV Å."]}, "run_times": {"this_property": ["r²SCAN single point, 2 runs (7 atoms): 6 s (36 k-points) and 9 s (200 k-points) on 4 vCPUs (Intel Xeon).", "r²SCAN single point with band energies, 2 runs (7 atoms, 36 k-points): 8 s (bands at 14 k-points) and 16 s (bands at 50 k-points) on 4 vCPUs (Intel Xeon).", "r²SCAN+SOC single point with band energies (7 atoms, 36 k-points, with a search for the band edges over many further k-points): 25 s on 16 vCPUs (Intel Xeon).", "Together these used 9.3 vCPU-minutes."]}}